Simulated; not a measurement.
{"formula": "Y2Pd5Cu", "space_group": "Pbam", "property": "optical response and colour of a metal", "method": {"name": "r²SCAN", "program": "dft", "known_error": "In our tests on 21 metals, its reflectance near 633 nm missed the measured one by 4 percentage points in the median, but by 19 to 28 in copper, TiN and AuAl₂, and in an earlier test by 38 in VN."}, "notes": ["The spectrum is that of independent particles, without local fields or spin–orbit coupling. The free electrons' damping isn't calculated, but taken as 0.1 eV. The transitions between bands are smeared by 0.1 eV, and their lifetimes, which would smooth peaks and dips, are left out.", "A reflectance is a flat surface's at normal incidence, and the colour is that of its mirror reflection in daylight. They and ε are means over polarisations. The film is free-standing and has that mean ε, and the sunlight is AM1.5G. The sphere is far smaller than the wavelength, and a value for a range is a mean over photon energy.", "The lowest plasmon is taken as the first energy at which ε₁ rises through zero with an ε₂ under 2, or under 5 if that zero is sharp. The strongest peak of energy loss can lie far higher."], "values": {"unscreened_plasma_energy_of_free_electrons_eV": 4.25, "polarisation_of_plasmon_and_onset": "none, as they are those of the mean ε", "lowest_plasmon_eV": 0.86, "interband_onset_eV": null, "width_of_clear_window_above_plasmon_eV": 0.1, "reflectance_percent": {"450 nm": 57, "550 nm": 54, "633 nm": 53, "650 nm": 52}, "permittivity_at_633_nm": {"ε1": 14, "ε2": 25}, "interband_ε2": {"0.5 eV": 0.8, "0.75 eV": 0.46, "1 eV": 1.3, "1.25 eV": 7.9, "1.5 eV": 18, "2 eV": 25, "3 eV": 20, "5 eV": 9.4}, "colour_CIELAB": {"L*": 78, "a*": 0, "b*": -3, "C*": 3}, "sunlight_absorbed_by_an_opaque_piece_percent": 48, "daylight_through_a_10_nm_film_percent": 16, "width_of_hyperbolic_range_eV": 0.0, "absorption_of_a_small_sphere_in_water_um2_per_um3": {"400 to 700 nm": 9.7, "700 to 1350 nm": 2.6}, "mean_interband_ε2_from_800_to_2500_nm": 5.2}, "structure": {"cell": {"a": 5.731, "b": 11.427, "c": 4.114}, "sites": [["Y", "4g", 0.231, 0.1292, 0], ["Pd", "2b", 0, 0, 0.5], ["Pd", "4g", 0.2279, 0.3822, 0], ["Pd", "4h", 0.0191, 0.7464, 0.5], ["Cu", "2d", 0, 0.5, 0.5]], "relaxed_in": "r²SCAN", "starting_structure": "a guess, made by putting other elements into another crystal's structure, and relaxing or resizing it with learned potentials"}, "ground_state": {"method": "r²SCAN", "program": "dft", "energy_above_hull_meV_per_atom": 0, "magnetic_order": "none"}, "notes_on_the_results": {"notes": ["The free electrons' plasma energy is 4.25 eV (4.3 along a, 4.2 along b and 4.2 along c). With the transitions between bands, the lowest plasmon lies at 0.86 eV, where the mean ε₁ rises through zero and ε₂, with the free electrons' part, is 3.4. With such a loss a zero counts only if its width is under a fifth of its energy, and this one's width is 0.09 eV, which depends on the assumed damping. By axis, the lowest plasmons are: 0.85 eV along a, 0.86 eV along b and 0.88 eV along c.", "Up to 8 eV, the mean ε₂ of the transitions between bands has a local peak of 27 at 2.4 eV. It is already over 1 at 0.3 eV, the lowest energy that is looked at, so no onset is given. But it falls under 1 higher up. Counting only energies below 5 eV, it stays there longest from 0.46 eV, and that stretch ends at 0.96 eV. It stays under 1 from the plasmon up to 0.96 eV, which is a clear window of 0.10 eV, less than the transitions are smeared by.", "Between 0.5 and 5 eV, a small sphere of it in water absorbs with its most prominent peak at 0.82 eV, where its cross-section for each volume is 22 μm² per μm³ and ε is −3.2 + 3.7i for the polarisation that absorbs most. By 5 eV that cross-section has risen further, to 56. The sphere's plasmon needs ε₁ near −3.5 and a small ε₂.", "From 2.57 eV to 2.84 eV, ε₁ is negative for one polarisation and positive for another. But to count as hyperbolic it has to be larger in size than ε₂ in both, and no such range is 0.05 eV wide. Within that stretch it comes nearest at 2.73 eV, where ε is 2.3 + 25i along a, −1.7 + 24i along b and −2.3 + 23i along c."]}, "run_times": {"this_property": ["r²SCAN single point with independent-particle optics (16 atoms, 216 k-points, 282 bands, k·p interpolation between the k-points): 9.8 min on 4 vCPUs (Intel Xeon)."]}}